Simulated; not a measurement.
{"formula": "CuGeF6", "space_group": "P2_1/c", "property": "relaxed structure and formation energy", "method": {"name": "r²SCAN", "program": "dft", "known_error": "On oxides and halides in our tests, it missed measured formation enthalpies by 0.07 eV per atom and volumes by 1% on average. Its competing phases and elements may have used any of our builds. Put on one zero, their energies agreed within 0.13 meV per atom in nine of ten, but about one magnetic run in fifty ended in another state."}, "notes": ["A learned potential took the relaxation's first steps, and DFT finished it. No distortion of lower symmetry was looked for, except any that an order of spins or orbitals brings, so the crystal may be unstable against one.", "The hull is built from a list of measured and predicted phases of these elements, in the same method. Most of those were relaxed by a learned potential and then loosely by DFT, which in a few left the potential's cell as it was.", "In our tests the cohesive energies of 22 transition metals missed by 0.4 eV per atom on average, and a compound carries its elements' errors in proportion.", "A label such as F1 counts that element's sites, in the structure's order.", "The formation energy is relative to fcc Cu, diamond Ge and F₂ molecules.", "r²SCAN can choose the wrong magnetic order, or give one to a crystal that really has none."], "caution": "Some of these results are doubtful; see the notes after them.", "values": {"formation_energy_eV_per_atom": -2.329, "energy_above_hull_meV_per_atom": 11, "cohesive_energy_eV_per_atom": 3.96, "band_gap_eV": 1.16, "density_g_per_cm3": 4.56, "volume_Å3_per_atom": 11.38, "magnetic_order": "ferromagnetic", "kind_of_order_is_decided_in_this_method": false, "net_moment_μB_per_formula_unit": 1.0, "dimensions_of_bonding": 3, "is_polar": false, "nearest_neighbours_Å": {"Ge–F": 1.76, "Cu–F": 1.92}, "neighbours": {"Cu": "6 F (4 at 1.92 to 1.95 and 2 at 2.24 to 2.25 Å) [CuF₆ octahedron, uneven bonds, angles 85 to 103°]", "Ge": "6 F (2 at 1.76 and 4 at 1.83 Å) [GeF₆ octahedron]", "F1, F3, F4 and F6": "1 Ge at 1.83 Å and 1 Cu at 1.92 to 1.95 Å (Ge–F–Cu 134 to 140°)", "F2 and F5": "1 Ge at 1.76 Å and 1 Cu at 2.24 to 2.25 Å (Ge–F–Cu 140°)"}, "shortest_distances_of_other_pairs_Å": {"Cu–Ge": 3.48}, "lowest_mixture_of_other_formulas": [{"formula": "GeF4", "space_group": "Cmce", "share_of_atoms": 0.625, "formation_energy_eV_per_atom": -2.532, "structure_is_from": "our own calculations"}, {"formula": "CuF2", "space_group": "P2_1/c", "share_of_atoms": 0.375, "formation_energy_eV_per_atom": -1.833, "structure_is_from": "the Materials Project"}], "energy_above_that_mixture_meV_per_atom": -60}, "structure": {"cell": {"a": 4.851, "b": 8.288, "c": 9.094, "beta": 95.29}, "sites": [["Cu", "4e", 0.2482, 0.0751, 0.2503], ["Ge", "4e", 0.2504, 0.7498, 0.4996], ["F", "4e", 0.0712, 0.2402, 0.1227], ["F", "4e", 0.1025, 0.6038, 0.1085], ["F", "4e", 0.1161, 0.5922, 0.6148], ["F", "4e", 0.3835, 0.592, 0.8841], ["F", "4e", 0.3973, 0.6037, 0.3902], ["F", "4e", 0.4286, 0.2402, 0.3787]], "relaxed_in": "r²SCAN", "before_relaxation": {"source": "a calculated one from the Alexandria database", "space_group": "P-31c", "cell": {"a": 4.91, "c": 9.131}, "sites": [["Cu", "2c", "1/3", "2/3", 0.25], ["Ge", "2b", 0, 0, 0], ["F", "12i", 0.0194, 0.3149, 0.1161]]}}, "notes_on_the_results": {"notes": ["The crystal's structure is within 0.1 Å of space group C2/c.", "The crystal's relaxation began in space group P-31c with 16 atoms in the primitive cell, and didn't keep that symmetry.", "Through its 6 F, Cu shares corners with 6 Ge. Through its 6 F, Ge shares corners with 6 Cu.", "The crystal lies 11 meV per atom above another structure of this formula, one built by analogy with a form of CuSnF₆, in space group P-1. That structure has a formation energy of −2.340 eV per atom and 11.7 Å³ per atom, and is listed with 8 atoms in its primitive cell. On its own mesh of k-points, that structure's gap is 1.1 eV in r²SCAN (a full calculation may find another magnetic order, and a gap that differs by about 1 eV).", "The GeF₄ in the mixture lies 4 meV per atom below a measured form, which is in space group I-43m (COD 1530188).", "The magnetic order is undecided, since the lowest states are too close to rank with confidence.", "The gap depends on the order: in r²SCAN and on the same k-points, another state, with opposed spins and no net moment, has a gap that is 0.11 eV wider.", "Whether the band gap is direct is left open, since the calculated cell is nearly 2 copies of a smaller one, whose bands it folds together.", "Without a U, the gap in r²SCAN of a compound with moments on an open d shell can be several times too narrow."]}, "run_times": {"relaxation_and_ground_state": ["The learned potential PET-MAD, first guess at the structure, which DFT may not use (16 atoms): 16 s on 4 vCPUs (AMD EPYC).", "r²SCAN single point, 7 runs (16 atoms): from 5 s (144 k-points, light settings) to 16 s (192 k-points, spin-polarised, light settings) on 4 vCPUs, summing to 69 s.", "r²SCAN single point, 12 runs (spin-polarised): from 15 s (32 atoms, 72 k-points, light settings) to 2.4 min (64 atoms, 48 k-points, light settings) on 16 vCPUs (Intel Xeon), summing to 8.7 min.", "r²SCAN relaxation, 6 runs (spin-polarised): from 19 s (16 atoms, 320 k-points, 6 steps) to 3.9 min (64 atoms, 36 k-points, 14 steps) on 16 vCPUs (Intel Xeon), summing to 11 min.", "r²SCAN single point (16 atoms, 144 k-points, spin-polarised, light settings): 55 s on 4 vCPUs (Intel Xeon).", "r²SCAN single point (32 atoms, 72 k-points, spin-polarised, light settings): 39 s on 16 vCPUs (Intel Xeon).", "r²SCAN single point with band energies, 2 runs (32 atoms, 108 k-points, spin-polarised): 63 s (bands at 5 k-points) and 66 s (bands at 70 k-points) on 16 vCPUs (Intel Xeon).", "Together these used 6.0 vCPU-hours."]}}